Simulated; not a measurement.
{"formula": "Ga3AlP4", "space_group": "P-43m", "property": "a calculation that gave no result", "of": {"calculation": "a search for hops corrected by DFT", "settings": {"ion": "P", "by": "interstitial", "charge": 0, "directions": 1}}, "method": {"name": "a search for hops corrected by DFT, for the crystal as relaxed in r²SCAN", "program": "UPET 0.3.1, and the DFT code"}, "notes": ["The remaining notes are on the crystal's structure and ground state.", "The gap in r²SCAN is typically 20 to 30% too narrow, by our tests."], "structure": {"cell": {"a": 5.46}, "sites": [["Ga", "3c", 0, 0.5, 0.5], ["Al", "1a", 0, 0, 0], ["P", "4e", 0.25, 0.25, 0.25]], "relaxed_in": "r²SCAN", "starting_structure": "an ordered model of a disordered alloy, made by putting other elements into a structure from the Materials Project or the Crystallography Open Database and relaxing it with the learned potential PET-OMat"}, "ground_state": {"method": "r²SCAN", "program": "dft", "energy_above_hull_meV_per_atom": 3, "magnetic_order": "none"}, "notes_on_the_results": {"notes": ["No barrier is given for interstitial P in a neutral cell, since DFT didn't settle the saddle in 10 steps from the learned potential's structure. The search ran in the learned potential PET-MAD, in a supercell of 64 atoms that repeats every 10.9 Å, with the crystal's lattice held. The supercell is neutral, but its interstitial may pass charge to the crystal's bands, and a real one may be charged. As the potential relaxes it in this supercell, without DFT, the interstitial can rest in several forms. Form A is a pair of P atoms 2.12 Å apart that share one P site. Form B, which is 0.06 eV higher, is at (0.20, 0.39, 0.61), with 1 Ga at 2.20 Å, 2 more Ga at 2.95 Å and 1 Al at 3.07 Å. Form C, which is 0.30 eV higher, is a pair of P atoms 2.05 Å apart that share one P site. In r²SCAN, form A is the lowest, and form B is 0.69 eV higher. Energies are counted from the interstitial's lowest form, and the potential's values, in the same supercell, are in brackets. Those, and the lengths of the hops, come from structures that the potential relaxed and DFT didn't. The interstitial's hop calculated in r²SCAN is one from form A to form A, in which 3 atoms move together, by 1.74, 1.13 and 1.13 Å, with its saddle at 2.32 eV (0.47). DFT's steps broke off before they had settled the saddle at 2.32 eV, so that energy is only the last step's, and is no result. The potential's own energies, on structures that it relaxed and DFT didn't, give 0.47 eV in this supercell. Taken as they stand, DFT's give a path along ⟨110⟩ at 2.32 eV. That figure comes from a run that broke down, so it is no result. For such a defect a potential can be much farther from DFT than for a simple ion in a salt. In the supercell the potential has 0.47 eV for the saddle that limits its own easiest path, and on the same structures, with no atom moved, a second potential, PET-OMat, has 0.21 eV."]}, "run_times": {"this_calculation": ["The learned potential PET-MAD, relaxations and nudged elastic bands for an interstitial's hops (65 atoms, at least 7 paths, minima and saddles relaxed again with 257 atoms): 32 min on 16 vCPUs (Intel Xeon).", "The learned potential PET-MAD, finite-difference Hessian to precondition DFT's steps, 3 runs (65 atoms): 36 to 37 s each on 4 vCPUs (Intel Xeon), summing to 1.8 min.", "r²SCAN single point, 19 runs (65 atoms, 1 k-point, spin-polarised): 22 to 73 s each on 4 vCPUs, summing to 12 min.", "Together these used 9.5 vCPU-hours."]}}